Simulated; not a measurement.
{"material": "amorphous SiO₂/largely crystalline HfO₂ with an oxide layer of 50% Mg and 50% U", "family": "dipole layers between amorphous silica and largely crystalline hafnia", "design": {"dopant": "U", "codopant": "Mg", "share": 50}, "added_cations_1e14_per_cm2": {"Mg": 3.63, "U": 3.63}, "method": "Learned potentials made this structure. NEP89 quenched the two films, and PET-MAD relaxed them, and then, with every mass set to 25 u, melted the middle of the stack at 5000 K, held it at 3200 K for 4.5 ps, cooled it to 1400 K in 9 ps and then to 100 K, and relaxed it. r²SCAN at 500 eV (PAW, Γ point, dipole correction) then relaxed it for up to 12 steps, towards 0.12 eV/Å. Atoms tagged 0 stayed where the potentials put them, and those tagged 2 moved as one body. The undoped stacks' and crystalline oxides' values were calculated beforehand in the DFT code, with the same PAW files. A threshold shift is the vacuum step of a blank, which is the same stack with a layer of HfO₂, less this stack's.", "check_against_measurements": "This method missed its check: for six elements, differences between mean shifts were 0.32 V off, where 0.25 was allowed and predicting no change gives 0.44. That supports a large change's direction, and not its size. The other quantities are unchecked. No measured shift was compared for U.", "limits": "There is no silicon channel, gate metal or fixed charge, and the layer was put at the interface by hand. The potentials have no explicit long-range electrostatics. PET-MAD's energies favour large dipoles more than r²SCAN's do, so it probably exaggerates differences between layers. The slab's free faces can set its gap. The melt's height is fixed by an assumed volume for each oxide, which the added thickness mostly repeats.", "note": "This is one small glass. Its step scatters from glass to glass by 0.6 to 1.2 V, depending on the layer, so only the mean of many is a prediction. A state's shares are as the DFT code divides it among the atoms, and another division would give other shares.", "zero_of_the_shifts": "The blank only adds HfO₂ to HfO₂, which should shift nothing, yet its vacuum step lies 0.26 ± 0.05 V from that of the stack with no layer, for an unknown cause. So the zero of these shifts is unsure by about that much, and those from the blank were mostly more negative than the measured ones.", "threshold_shift_of_all_cells_V": {"mean": -0.366, "standard_error": 0.068, "cells": 126, "mean_from_the_stack_with_no_layer": -0.092}, "r2SCAN": {"vacuum_step_hafnia_less_silica_eV": -0.392, "slab_gap_eV": 0.942, "highest_filled_state_shares": {"O": 0.96, "Si": 0.0, "Hf": 0.04, "Mg": 0.0, "U": 0.0}, "lowest_empty_state_shares": {"O": 0.09, "Si": 0.0, "Hf": 0.0, "Mg": 0.0, "U": 0.91}, "threshold_shift_V": -0.576, "largest_force_left_eV_per_angstrom": 0.102, "dopants": {"Mg": {"effective_coordination_number": 4.51, "oxygen_bond_angstrom": 2.025, "share_of_its_oxygens_on_Si": 0.53, "share_of_its_oxygens_on_Hf": 0.41}, "U": {"effective_coordination_number": 4.83, "oxygen_bond_angstrom": 2.028, "share_of_its_oxygens_on_Si": 0.29, "share_of_its_oxygens_on_Hf": 0.35}}, "Si_O_Si_bridges": 40, "oxygens_on_one_Si": 16, "O_O_bonds": 0}, "structure_from_the_learned_potentials": {"cell_angstrom": [10.5, 10.5, 30.0], "elements": "O O O Si O O Si O O Si Si Si O O Si Si O Si O Si O Si Si Si O O Si O Si O O O Si Si O O Si O O Si O O Si O O O O O O O O O O Si O Si Si O O Si O O O O O O O O Si O O O O Hf Hf O O O O O O O O Hf Hf O O Hf O O O Hf O O O O Hf Hf O O O O Hf O Hf O O O Hf O Hf Hf O O O O O Hf Hf Hf O O O Hf Hf O O Hf O Hf O O O Hf O Hf O O O O Hf O Hf O Mg U O O U O Mg O O O O O O O O U O U Mg O O O Mg O", "tags": "011011110011110001000010000011011101011110111101000011001110011110001010212112212221211212111111112222111222212212111221122122111222221121122211111111111111111111111111", "positions_angstrom": [[9.99, 1.163, 5.643], [6.97, 1.318, 11.121], [3.715, 2.53, 12.642], [6.334, 0.602, 7.433], [10.298, 8.129, 9.596], [7.049, 5.952, 12.663], [6.475, 4.697, 13.581], [1.235, 7.613, 11.808], [8.33, 4.993, 8.136], [7.31, 4.896, 9.4], [0.032, 1.566, 9.497], [5.372, 7.288, 9.962], [8.086, 9.382, 11.005], [0.299, 2.556, 10.797], [10.016, 8.405, 8.024], [2.273, 7.023, 7.253], [2.165, 5.665, 6.355], [4.308, 9.142, 11.88], [5.89, 4.426, 8.719], [10.462, 2.546, 6.432], [2.137, 4.033, 8.424], [7.879, 7.685, 6.21], [3.755, 2.993, 11.075], [8.198, 4.75, 6.519], [9.816, 9.944, 7.523], [5.176, 10.099, 6.881], [4.969, 8.501, 7.103], [7.59, 0.715, 6.414], [4.044, 10.271, 18.806], [6.884, 6.49, 9.88], [8.616, 7.689, 7.647], [8.727, 8.361, 18.686], [10.452, 2.813, 12.369], [0.134, 7.045, 10.739], [2.608, 6.528, 8.778], [7.757, 3.849, 10.515], [9.007, 10.452, 6.198], [2.847, 4.314, 10.825], [5.284, 3.35, 10.836], [7.776, 0.195, 10.228], [3.376, 9.557, 10.584], [3.49, 7.952, 6.658], [3.237, 1.053, 13.121], [9.34, 6.768, 11.678], [9.116, 0.96, 9.785], [4.993, 4.982, 13.986], [8.546, 9.016, 5.446], [9.443, 4.009, 12.653], [6.987, 0.029, 8.798], [0.841, 7.789, 7.302], [8.214, 6.169, 5.676], [1.482, 3.083, 6.071], [3.724, 8.016, 12.881], [6.726, 2.87, 11.364], [6.249, 7.796, 6.365], [5.566, 3.624, 7.32], [2.162, 5.167, 9.594], [5.643, 8.439, 11.2], [1.202, 0.412, 9.55], [2.477, 4.132, 6.84], [10.492, 2.224, 8.015], [7.654, 4.763, 14.756], [10.131, 1.479, 13.3], [3.352, 1.724, 10.15], [4.362, 6.311, 10.648], [5.664, 2.043, 7.633], [4.088, 3.887, 6.692], [4.992, 8.235, 8.692], [2.468, 0.408, 10.535], [6.736, 4.058, 6.272], [0.707, 5.629, 10.183], [9.41, 3.754, 6.089], [3.647, 0.479, 22.54], [1.48, 2.205, 19.316], [2.234, 5.736, 23.025], [2.511, 2.418, 20.951], [7.988, 4.132, 18.764], [8.855, 2.237, 24.505], [8.857, 9.233, 24.506], [4.908, 5.706, 20.859], [1.119, 0.486, 22.74], [6.37, 3.987, 22.74], [0.797, 9.237, 24.552], [6.774, 2.163, 18.794], [10.151, 0.485, 24.132], [10.39, 5.963, 20.1], [3.343, 6.663, 18.507], [2.235, 9.236, 23.025], [1.159, 10.33, 16.571], [8.856, 5.737, 24.507], [1.962, 8.29, 20.454], [9.342, 4.17, 20.327], [5.499, 0.555, 18.65], [0.731, 7.48, 18.073], [7.81, 5.55, 20.908], [2.731, 3.751, 18.786], [6.395, 5.505, 19.567], [6.861, 9.278, 19.057], [8.898, 7.48, 22.548], [3.605, 9.234, 24.498], [8.899, 0.481, 22.549], [0.796, 2.237, 24.553], [1.532, 5.532, 18.768], [0.3, 5.837, 14.422], [3.81, 7.449, 20.34], [6.371, 0.488, 22.74], [3.646, 3.983, 22.542], [1.118, 3.986, 22.737], [4.898, 7.486, 24.127], [2.402, 5.57, 20.736], [7.487, 9.237, 23.033], [2.233, 2.237, 23.025], [5.884, 7.477, 19.341], [6.044, 2.236, 24.553], [9.13, 9.937, 15.933], [0.27, 3.874, 18.74], [7.713, 2.304, 20.759], [4.898, 0.485, 24.125], [10.151, 3.985, 24.131], [7.466, 4.564, 16.776], [2.752, 0.726, 18.78], [1.12, 7.485, 22.739], [6.372, 7.487, 22.742], [3.768, 4.012, 20.498], [4.898, 3.986, 24.126], [6.045, 5.736, 24.554], [7.662, 9.499, 20.878], [9.021, 5.8, 13.476], [4.459, 9.398, 20.128], [7.485, 2.237, 23.032], [3.604, 2.234, 24.496], [3.605, 5.737, 24.497], [0.798, 5.735, 24.552], [10.151, 7.485, 24.131], [10.309, 2.257, 20.522], [0.04, 8.058, 19.861], [3.648, 7.482, 22.54], [0.681, 9.332, 14.024], [6.006, 5.615, 17.447], [8.896, 3.984, 22.549], [7.486, 5.737, 23.034], [6.045, 9.238, 24.553], [9.034, 0.62, 20.508], [8.702, 7.536, 14.551], [5.02, 7.422, 17.453], [1.707, 7.593, 13.784], [2.567, 1.15, 14.565], [0.526, 2.671, 15.692], [1.728, 4.194, 14.88], [0.052, 10.061, 19.894], [4.211, 6.047, 12.546], [6.753, 8.527, 17.054], [8.046, 0.564, 18.736], [3.936, 9.17, 17.607], [4.462, 10.488, 12.807], [1.925, 4.996, 16.55], [6.869, 2.707, 16.915], [1.324, 3.39, 13.133], [5.479, 3.573, 19.544], [8.781, 8.106, 16.531], [8.791, 6.182, 16.918], [0.43, 0.641, 15.04], [2.106, 8.655, 17.284], [6.765, 3.237, 12.923], [2.33, 7.734, 15.549], [2.607, 5.716, 13.64], [7.571, 7.659, 11.522], [2.033, 0.592, 12.097]]}, "structure_after_r2SCAN": {"cell_angstrom": [10.5, 10.5, 30.0], "elements": "O O O Si O O Si O O Si Si Si O O Si Si O Si O Si O Si Si Si O O Si O Si O O O Si Si O O Si O O Si O O Si O O O O O O O O O O Si O Si Si O O Si O O O O O O O O Si O O O O Hf Hf O O O O O O O O Hf Hf O O Hf O O O Hf O O O O Hf Hf O O O O Hf O Hf O O O Hf O Hf Hf O O O O O Hf Hf Hf O O O Hf Hf O O Hf O Hf O O O Hf O Hf O O O O Hf O Hf O Mg U O O U O Mg O O O O O O O O U O U Mg O O O Mg O", "tags": "011011110011110001000010000011011101011110111101000011001110011110001010212112212221211212111111112222111222212212111221122122111222221121122211111111111111111111111111", "positions_angstrom": [[9.99, 1.163, 5.643], [6.918, 1.358, 11.098], [3.741, 2.604, 12.67], [6.334, 0.602, 7.433], [10.303, 8.158, 9.599], [7.096, 6.038, 12.661], [6.562, 4.76, 13.576], [1.318, 7.65, 11.782], [8.33, 4.993, 8.136], [7.31, 4.896, 9.4], [0.028, 1.622, 9.52], [5.388, 7.31, 9.966], [8.106, 9.45, 11.013], [0.297, 2.622, 10.816], [10.016, 8.405, 8.024], [2.273, 7.023, 7.253], [2.165, 5.665, 6.355], [4.349, 9.222, 11.864], [5.89, 4.426, 8.719], [10.462, 2.546, 6.432], [2.137, 4.033, 8.424], [7.879, 7.685, 6.21], [3.776, 3.067, 11.101], [8.198, 4.75, 6.519], [9.816, 9.944, 7.523], [5.176, 10.099, 6.881], [4.969, 8.501, 7.103], [7.59, 0.715, 6.414], [4.122, 10.618, 18.664], [6.896, 6.501, 9.871], [8.616, 7.689, 7.647], [8.796, 8.656, 18.633], [10.492, 2.918, 12.393], [0.176, 7.095, 10.751], [2.608, 6.528, 8.778], [7.78, 3.861, 10.512], [9.007, 10.452, 6.198], [2.836, 4.354, 10.822], [5.303, 3.462, 10.903], [7.769, 0.249, 10.224], [3.396, 9.633, 10.587], [3.49, 7.952, 6.658], [3.268, 1.123, 13.128], [9.39, 6.869, 11.712], [9.096, 1.044, 9.794], [5.078, 5.018, 14.001], [8.546, 9.016, 5.446], [9.504, 4.134, 12.669], [6.987, 0.029, 8.798], [0.841, 7.789, 7.302], [8.214, 6.169, 5.676], [1.482, 3.083, 6.071], [3.788, 8.103, 12.891], [6.741, 2.914, 11.381], [6.249, 7.796, 6.365], [5.566, 3.624, 7.32], [2.14, 5.175, 9.588], [5.667, 8.489, 11.177], [1.211, 0.482, 9.58], [2.477, 4.132, 6.84], [10.492, 2.224, 8.015], [7.752, 4.883, 14.732], [10.162, 1.597, 13.342], [3.401, 1.79, 10.172], [4.385, 6.347, 10.673], [5.664, 2.043, 7.633], [4.088, 3.887, 6.692], [4.992, 8.235, 8.692], [2.492, 0.488, 10.544], [6.736, 4.058, 6.272], [0.69, 5.661, 10.175], [9.41, 3.754, 6.089], [3.768, 0.849, 22.468], [1.6, 2.558, 19.237], [2.355, 6.106, 22.952], [2.628, 2.752, 20.864], [8.064, 4.429, 18.704], [8.976, 2.608, 24.432], [8.978, 9.603, 24.433], [5.008, 6.06, 20.762], [1.24, 0.857, 22.667], [6.491, 4.358, 22.668], [0.918, 9.607, 24.479], [6.861, 2.49, 18.756], [10.272, 0.856, 24.059], [10.504, 6.247, 20.124], [3.365, 7.087, 18.366], [2.356, 9.606, 22.953], [1.216, 10.401, 16.552], [8.977, 6.108, 24.434], [2.039, 8.577, 20.282], [9.42, 4.469, 20.284], [5.579, 0.902, 18.57], [0.702, 7.736, 18.028], [7.919, 5.9, 20.82], [2.828, 4.118, 18.727], [6.498, 5.841, 19.504], [6.906, 9.637, 19.009], [9.019, 7.851, 22.475], [3.726, 9.604, 24.426], [9.02, 0.852, 22.476], [0.917, 2.607, 24.48], [1.581, 5.851, 18.755], [0.404, 5.902, 14.407], [3.901, 7.783, 20.261], [6.492, 0.859, 22.667], [3.766, 4.353, 22.469], [1.238, 4.356, 22.664], [5.019, 7.856, 24.054], [2.532, 5.936, 20.651], [7.608, 9.607, 22.96], [2.354, 2.607, 22.952], [5.962, 7.807, 19.229], [6.165, 2.606, 24.481], [9.26, 10.228, 15.777], [0.344, 4.216, 18.67], [7.841, 2.671, 20.692], [5.019, 0.855, 24.053], [10.272, 4.356, 24.058], [7.521, 4.83, 16.751], [2.826, 1.067, 18.634], [1.241, 7.856, 22.666], [6.492, 7.858, 22.669], [3.874, 4.352, 20.439], [5.019, 4.356, 24.053], [6.166, 6.106, 24.481], [7.724, 9.841, 20.792], [9.096, 5.912, 13.504], [4.528, 9.734, 19.991], [7.606, 2.607, 22.959], [3.724, 2.604, 24.423], [3.726, 6.108, 24.424], [0.919, 6.105, 24.479], [10.271, 7.855, 24.058], [10.422, 2.565, 20.421], [0.094, 8.337, 19.901], [3.768, 7.852, 22.468], [0.789, 9.405, 13.982], [6.079, 5.923, 17.375], [9.016, 4.355, 22.476], [7.607, 6.107, 22.961], [6.166, 9.608, 24.48], [9.134, 0.959, 20.447], [8.839, 7.674, 14.641], [5.126, 7.732, 17.353], [1.776, 7.676, 13.782], [2.588, 1.22, 14.577], [0.682, 2.866, 15.723], [1.858, 4.279, 14.867], [0.106, 10.318, 19.913], [4.351, 6.151, 12.58], [6.948, 8.792, 16.943], [8.13, 0.878, 18.676], [4.072, 9.523, 17.461], [4.488, 10.564, 12.801], [2.059, 5.192, 16.45], [6.912, 2.992, 16.869], [1.38, 3.493, 13.124], [5.576, 3.899, 19.497], [8.932, 8.315, 16.568], [8.902, 6.388, 16.938], [0.473, 0.725, 15.055], [2.293, 8.713, 17.362], [6.857, 3.293, 12.934], [2.445, 7.9, 15.519], [2.712, 5.834, 13.645], [7.61, 7.711, 11.484], [2.06, 0.683, 12.105]]}, "run_times": ["melt and quench of 2 cells with the learned potential PET-MAD, 64 runs (168 atoms): 2,465 to 4,937 s each on 4 vCPUs (AMD EPYC, Intel Xeon).", "r²SCAN relaxation, 128 runs (168 atoms): 427 to 2,432 s each on 16 vCPUs (AMD EPYC, Intel Xeon).", "HSE06 single point, 4 runs (168 atoms): 837 to 1,033 s each on 16 vCPUs (AMD EPYC)."]}